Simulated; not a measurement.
{"formula": "TlCaAsI6", "space_group": "P312", "property": "electric field gradients and quadrupole couplings", "method": {"name": "r²SCAN+rVV10", "program": "dft", "known_error": "In our tests on 74 crystals, 83 quadrupole couplings of various elements lay typically 10% from the measured ones, and within 25% four times in five, though small ones can be far off."}, "notes": ["The gradients are for atoms at rest. Vzz is the tensor's principal value of largest size. A coupling is the size of eQVzz/h, for the isotope's tabulated quadrupole moment Q (Stone, IAEA, INDC(NDS)-0833, 2021).", "Spin–orbit coupling is left out, which can move the gradients at and beside Tl and I. In our tests it moved some heavy elements' by next to nothing, and Bi's in Bi₂Se₃ by over half.", "We haven't compared a gradient at Tl with measurement, so the known error doesn't cover it.", "The remaining notes are on the crystal's structure and ground state.", "Without spin–orbit coupling, the gap in r²SCAN+rVV10 of a halide of Tl or Pb is typically about 10% too narrow.", "With spin–orbit coupling a gap in r²SCAN+rVV10 is usually too narrow, so it needn't be nearer the real one than the gap without."], "values": {"sites": {"Tl": {"Vzz_1e21_V_per_m2": -1.3, "asymmetry": 0.0}, "Ca": {"Vzz_1e21_V_per_m2": 0.46, "asymmetry": 0.0, "isotope": "43Ca", "quadrupole_coupling_size_MHz": 0.455, "highest_NQR_line_MHz": 0.097}, "As": {"Vzz_1e21_V_per_m2": 0.169, "asymmetry": 0.0, "isotope": "75As", "quadrupole_coupling_size_MHz": 1.27, "highest_NQR_line_MHz": 0.636}, "I": {"Vzz_1e21_V_per_m2": 46.2, "asymmetry": 0.45, "Vzz_axis": "towards a neighbouring As", "isotope": "127I", "quadrupole_coupling_size_MHz": 769, "highest_NQR_line_MHz": 223}}}, "structure": {"cell": {"a": 7.688, "c": 7.302}, "sites": [["Tl", "1a", 0, 0, 0], ["Ca", "1d", "1/3", "2/3", 0.5], ["As", "1f", "2/3", "1/3", 0.5], ["I", "6l", 0.3746, 0.0227, 0.7336]], "relaxed_in": "r²SCAN+rVV10", "starting_structure": "a calculated one from the Alexandria database"}, "ground_state": {"method": "r²SCAN+rVV10", "program": "dft", "energy_above_hull_meV_per_atom": 53, "magnetic_order": "none"}, "notes_on_the_results": {"notes": ["By Löwdin's projections, I's p orbital along the axis of Vzz holds 1.52 electrons, and the two across it 1.86 each on average. These counts move charge from anions to cations, so they compare only between sites with like neighbours, and to about 0.03 electron. In our tests such counts followed large changes of a gradient, but not always those of about 10%."]}, "run_times": {"this_property": ["r²SCAN+rVV10 single point with electric field gradients (9 atoms, 5×5×5 k-mesh): 23 s on 4 vCPUs (Intel Xeon).", "r²SCAN+rVV10 single point (9 atoms, 5×5×5 k-mesh): 34 s on 4 vCPUs (Intel Xeon).", "Together these used 3.8 vCPU-minutes."]}}